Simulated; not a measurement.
{"formula": "CuV2S4", "space_group": "Fd-3m", "property": "sound speeds, the Debye temperature, and rough estimates of the thermal conductivity", "method": {"name": "Christoffel's equation for sound, starting from the crystal as relaxed in BEEF-vdW", "program": "VASP 6.6.1", "in_general": "The elastic constants, from strained cells in the ground state's own method, give the speeds and the Debye temperature. Cahill's model gives the conductivity of a glass, and Slack's formula a rough one for the crystal, with no scattering calculated and the anharmonicity guessed from Poisson's ratio. In our test on 51 measured crystals, with r²SCAN's elastic constants, Slack's was typically off by a factor of 2.6, either way. The ground state's own program gives the stresses. Our own scripts fit the elastic constants to them, and apply the published formulas.", "caveats": ["The ground state's runs didn't search the filling of the open d or f shell, so a state of lower energy, perhaps with a gap, may have been missed."]}, "values": {"longitudinal_sound_speed_of_a_polycrystal_in_km/s": null, "shear_sound_speed_of_a_polycrystal_in_km/s": null, "Debye_mean_of_the_sound_speeds_in_km/s": null, "highest_sound_speed_in_any_direction_in_km/s": null, "lowest_sound_speed_in_any_direction_in_km/s": null, "acoustic_impedance_of_a_polycrystal_in_MRayl": null, "Debye_temperature_from_the_elastic_constants_in_K": null, "least_lattice_thermal_conductivity_at_300_K_by_Cahill's_model_in_W/(m_K)": null, "lattice_thermal_conductivity_at_300_K_by_Slack's_formula_in_W/(m_K)": null}, "structure": {"origin_choice": 2, "cell": {"a": 9.948}, "sites": [["Cu", "8a", 0.125, 0.125, 0.125], ["V", "16d", 0.5, 0.5, 0.5], ["S", "32e", 0.2567, 0.2567, 0.2567]], "relaxed_in": "BEEF-vdW", "starting_structure": "a calculated one from the Materials Project"}, "notes_on_the_results": {"notes": ["Sound, from the elastic constants by VASP's BEEF-vdW: not settled. A strained cell lies 0.9 meV per atom lower than it would if its stress were linear in the strain, so the stresses give no reliable elastic constants. That can happen where a strain lets an open shell's orbitals or spins settle into another state, or where the crystal is near an instability."]}, "run_times": {"this_calculation": ["The learned potential PET-OMat, finite-difference Hessian to precondition DFT's relaxation, 3 runs (14 atoms): 11 to 17 s each on 4 vCPUs (Intel Xeon), summing to 41 s.", "VASP, BEEF-vdW relaxation in a fixed cell for the elastic constants, 3 runs (14 atoms, 8×8×8 k-mesh, spin-polarised): from 11 min (2 steps) to 37 min (3 steps) on 16 vCPUs, summing to 83 min.", "Together these used 22 vCPU-hours."]}}